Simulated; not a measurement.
{"conductor": "CuAl2 (θ phase)", "space_group": "I4/mcm (140)", "shape": "a free-standing (101) film with both faces ending in Al that, as cut, lies 0.34 Å above the next layer, of Cu", "atoms_in_the_bare_cut's_repeat": "Al12Cu6", "cover_on_the_upper_face": "N", "nominal_thickness_nm_at_r²SCAN's_lattice": 1.12, "series": ["The (101) films of CuAl2 (θ phase) with both faces ending in Al that, as cut, lies 0.34 Å above the next layer, of Cu, with N on the upper face", "Covers on the 1.12 nm (101) film of CuAl2 (θ phase) with both faces ending in Al that, as cut, lies 0.34 Å above the next layer, of Cu"], "about": "The ballistic conductance counts the channels that are open along the current, with the atoms at rest. It's the most that this perfect periodic structure could pass, with ideal contacts, and isn't a resistivity: a real line conducts far less once it's longer than a mean free path, and roughness can scatter its surface's states most.", "method": "Plane-wave PAW DFT in VASP, in r²SCAN, PBEsol and RPBE, at 450 eV, with the datasets N, Al and Cu, about 13 Å of vacuum and no dipole correction. The structure is r²SCAN's, and in PBEsol and RPBE it's scaled evenly to that method's own bulk volume, without being relaxed again. The self-consistent run, which gives the work function, has a Gaussian smearing of 0.06 eV, and k-points that span 60 Å or more. In its fixed potential we took the bands and their slopes at 192 k-points in r²SCAN. Our own script then continued each level linearly across its cell of that mesh, found the chemical potential at 300 K, and averaged the number of open channels over the electrons' energies. The bulk's values are calculated likewise, along the same direction. The nominal thickness is that of a layer that holds the conductor's atoms at the bulk's mean volume for an atom. The adsorption energy is over the bare film and half of a molecule of N2, at 0 K and with no zero-point energy, so a negative one binds. 1 fΩ m² is 10⁻¹⁵ Ω m², and one quantum is 77.5 µS.", "structure_found_by": "It's a flat cut through the crystal. It keeps r²SCAN's bulk lattice along its plane, in the shortest repeat. PBEsol relaxed all its atoms, both as cut and from a shaken start with no symmetry. The shaken one ended no lower, to within 7 meV, so r²SCAN then relaxed the other. Longer repeats and other packings weren't searched, so it needn't be the lowest form, and a real film might reconstruct or break up. One N atom in each repeat was then set on the upper face at 6 places in turn, and the whole film was shaken and relaxed in PBEsol. Those ended up to 0.73 eV apart, and r²SCAN relaxed the lowest, in any symmetry that it nearly had and that cost it no energy. It did the same for the next that was over 0.02 eV higher, and this is the lower of the two. Other coverages, other orders and starts beneath the face weren't tried. The cover has one atom in each repeat of the bare film, or 4.3 per nm². It's perfectly ordered, so it changes the bands but scatters nothing. Its atoms lie 4.9 Å apart, in rows that are 4.7 Å apart and run at 0° to [1-1-1] and 52° to [010]. r²SCAN's relaxation has 0.1 eV of smearing, and k-points that span 40 Å or more. With those it also tried a start with parallel moments and one with mixed signs. No moment of 0.1 μB stayed that lowers the cell by 3 meV, so the final runs start with no spin.", "tests": "Our sums gave free electrons' exact conductance within 1% in one, two and three dimensions, but they can miscount at a node or a small gap, usually upwards, unless the mesh there is very fine. Several metals' bulk conductances are within about 1% of those that a second code, our DFT code, gave by another method, and CoSi's and CuAl2's within 3%. A finer mesh moved most tested bulks' by at most about 1%. In seven films, of Cu, Ru, Mo, NiAl, MoP, CoSi and NbAs, a cutoff of 600 eV, 5 Å more vacuum, denser k-points or a finer mesh for the bands moved r²SCAN's conductance by at most 1.1%, its excess energy by 0.4% and its work function by 0.03 eV (0.7%). ", "lab_check": "The conductance hasn't been checked against measurements. The work functions missed our check, on 24 clean faces of ten elements, in films of 1.5 nm or more, against Derry, Kern and Worth's recommended values (as arXiv:1902.07811 quotes them). On average r²SCAN's were 0.28 eV (5.9%) off, PBEsol's 0.20 eV (4.2%) and RPBE's 0.41 eV (8.7%), mostly too low, where our mark was 5%. Their changes between faces were 38 to 43% off, against a mark of 35%, though about 89% had the right sign.", "doubts": ["Some of these results are doubtful; see the notes after them."], "results": {"r²SCAN": {"ballistic_conductance_along": {"[1-1-1]": {"in_quanta_of_2e2_over_h_per_nm_of_width": 6.14, "per_area_of_the_cross_section_per_fOhm_m2": 0.424, "the_bulk's_per_fOhm_m2": 0.955, "over_the_bulk's": 0.443, "over_the_bare_film's": 0.781, "quanta_with_the_chemical_potential_shifted_by_eV": {"-0.2": 6.15, "-0.1": 5.67, "+0.1": 5.66, "+0.2": 5.79}, "conductivity_over_the_bulk's_if_all_states_had_one_lifetime": 0.261}, "[010]": {"in_quanta_of_2e2_over_h_per_nm_of_width": 6.42, "per_area_of_the_cross_section_per_fOhm_m2": 0.443, "the_bulk's_per_fOhm_m2": 0.928, "over_the_bulk's": 0.477, "over_the_bare_film's": 0.736, "quanta_with_the_chemical_potential_shifted_by_eV": {"-0.2": 7.02, "-0.1": 6.26, "+0.1": 5.9, "+0.2": 5.74}, "conductivity_over_the_bulk's_if_all_states_had_one_lifetime": 0.239}}, "density_of_states_at_the_chemical_potential_per_eV_and_atom_of_the_conductor": 0.35, "the_bulk's_density_of_states": 0.309, "mean_of_the_two_faces'_work_functions_eV": 4.46, "adsorption_energy_eV_per_atom": -0.87}, "PBEsol": {"lengths_scaled_by": 1.0025, "ballistic_conductance_along": {"[1-1-1]": {"in_quanta_of_2e2_over_h_per_nm_of_width": 6.34, "per_area_of_the_cross_section_per_fOhm_m2": 0.436, "the_bulk's_per_fOhm_m2": 0.983, "over_the_bulk's": 0.444, "over_the_bare_film's": 0.794, "quanta_with_the_chemical_potential_shifted_by_eV": {"-0.2": 6.42, "-0.1": 5.89, "+0.1": 5.9, "+0.2": 5.88}, "conductivity_over_the_bulk's_if_all_states_had_one_lifetime": 0.258}, "[010]": {"in_quanta_of_2e2_over_h_per_nm_of_width": 6.74, "per_area_of_the_cross_section_per_fOhm_m2": 0.464, "the_bulk's_per_fOhm_m2": 0.954, "over_the_bulk's": 0.486, "over_the_bare_film's": 0.751, "quanta_with_the_chemical_potential_shifted_by_eV": {"-0.2": 7.36, "-0.1": 6.72, "+0.1": 6.26, "+0.2": 5.85}, "conductivity_over_the_bulk's_if_all_states_had_one_lifetime": 0.245}}, "density_of_states_at_the_chemical_potential_per_eV_and_atom_of_the_conductor": 0.374, "the_bulk's_density_of_states": 0.327, "mean_of_the_two_faces'_work_functions_eV": 4.43, "adsorption_energy_eV_per_atom": -0.86}, "RPBE": {"lengths_scaled_by": 1.0202, "ballistic_conductance_along": {"[1-1-1]": {"in_quanta_of_2e2_over_h_per_nm_of_width": 6.36, "per_area_of_the_cross_section_per_fOhm_m2": 0.43, "the_bulk's_per_fOhm_m2": 0.971, "over_the_bulk's": 0.443, "over_the_bare_film's": 0.805, "quanta_with_the_chemical_potential_shifted_by_eV": {"-0.2": 6.6, "-0.1": 6.03, "+0.1": 5.8, "+0.2": 5.81}, "conductivity_over_the_bulk's_if_all_states_had_one_lifetime": 0.256}, "[010]": {"in_quanta_of_2e2_over_h_per_nm_of_width": 6.83, "per_area_of_the_cross_section_per_fOhm_m2": 0.462, "the_bulk's_per_fOhm_m2": 0.943, "over_the_bulk's": 0.49, "over_the_bare_film's": 0.762, "quanta_with_the_chemical_potential_shifted_by_eV": {"-0.2": 7.43, "-0.1": 6.96, "+0.1": 6.22, "+0.2": 6.0}, "conductivity_over_the_bulk's_if_all_states_had_one_lifetime": 0.247}}, "density_of_states_at_the_chemical_potential_per_eV_and_atom_of_the_conductor": 0.378, "the_bulk's_density_of_states": 0.335, "mean_of_the_two_faces'_work_functions_eV": 4.27, "adsorption_energy_eV_per_atom": -0.44}}, "agreement_on_the_conductance_per_area": {"[1-1-1]": {"range_across_methods_as_percent_of_their_mean": 3, "it_is": "below the bulk's in every method"}, "[010]": {"range_across_methods_as_percent_of_their_mean": 5, "it_is": "below the bulk's in every method"}}, "inside_the_film": {"about": "In r²SCAN. The shares of the conductance along [1-1-1] weigh each state by its projections on the atoms' spheres, which favour d orbitals.", "layers": 18, "spacings_of_the_top_layers_in_the_bulk_and_here_A": [[0.34, 0.265], [0.34, 0.151], [1.192, 1.418]], "the_cover": {"atoms_per_nm2": 4.3, "height_over_the_conductor's_highest_atom_A": -0.26, "bonds_within_1.25_times_its_shortest_A": {"Al": [1.81, 1.83, 1.85]}, "percent_of_the_conductance": 7.0}, "percent_of_the_conductance_by_layer_from_the_top": [["Al", 3.7], ["Cu", 7.7], ["Al", 2.7], ["Al", 2.3], ["Cu", 8.4], ["Al", 2.9], ["Al", 3.1], ["Cu", 9.3], ["Al", 3.9], ["Al", 4.0], ["Cu", 10.0], ["Al", 3.5], ["Al", 3.4], ["Cu", 9.2], ["Al", 3.4], ["Al", 3.0], ["Cu", 8.4], ["Al", 3.9]]}, "structure_in_r²SCAN": {"repeat_A": [[4.8699, 0.0, 0.0], [1.1798, 4.7248, 0.0]], "currents'_directions": {"[1-1-1]": [1.0, 0.0, 0.0], "[010]": [0.616, -0.788, 0.0]}, "atoms_A": [["Al", 4.316, 1.664, 7.548], ["Cu", 1.86, 1.505, 7.824], ["Al", 1.858, 4.017, 8.209], ["Al", 4.341, 4.657, 9.345], ["Cu", 3.132, 2.469, 9.695], ["Al", 0.707, 1.807, 10.048], ["Al", 1.885, 4.086, 11.228], ["Cu", 4.323, 3.429, 11.544], ["Al", 3.077, 1.214, 11.893], ["Al", 0.693, 1.808, 13.051], ["Cu", 0.61, 4.329, 13.437], ["Al", 3.055, 3.687, 13.741], ["Al", 3.044, 1.286, 14.876], ["Cu", 1.841, 5.269, 15.261], ["Al", 0.538, 3.035, 15.622], ["Al", 2.935, 3.519, 17.041], ["Cu", 1.774, 1.397, 17.192], ["Al", -0.656, 0.685, 17.456], ["N", 4.721, 3.726, 17.198]]}, "notes_on_the_results": {"doubts": ["An atom moved by 0.6 Å from the bare film, so this has partly rebuilt itself, and may no longer have the named faces or the crystal's packing.", "Of the bare film. An atom moved by 0.6 Å from the ideal cut, so this has partly rebuilt itself, and may no longer have the named faces or the crystal's packing."]}, "run_times": ["r²SCAN relaxation of a bulk crystal, in VASP, 2 runs (6 atoms): 89 to 274 s each on 16 vCPUs (AMD EPYC).", "r²SCAN bands of a bulk crystal, in VASP (6 atoms): 454 s on 32 vCPUs (AMD EPYC).", "PBEsol relaxation of a bulk crystal, in VASP, 2 runs (6 atoms): 40 to 126 s each on 16 vCPUs (AMD EPYC).", "PBEsol bands of a bulk crystal, in VASP (6 atoms): 163 s on 32 vCPUs (AMD EPYC).", "RPBE relaxation of a bulk crystal, in VASP, 2 runs (6 atoms): 39 to 134 s each on 16 vCPUs (AMD EPYC).", "RPBE bands of a bulk crystal, in VASP (6 atoms): 176 s on 32 vCPUs (Intel Xeon).", "PBEsol relaxation of a film, in VASP, 10 runs (18 to 19 atoms): 169 to 2,697 s each on 16 vCPUs (AMD EPYC, Intel Xeon).", "r²SCAN relaxation of a film, in VASP, 3 runs (18 to 19 atoms): 2,727 to 3,662 s each on 16 vCPUs (AMD EPYC, Intel Xeon).", "r²SCAN single point of a film, in VASP, 7 runs (18 to 19 atoms): 1,422 to 3,247 s each on 16 vCPUs (AMD EPYC, Intel Xeon).", "r²SCAN bands of a film, in VASP, 2 runs (18 to 19 atoms): 4,114 to 4,622 s each on 16 vCPUs (AMD EPYC, Intel Xeon).", "r²SCAN single point of a bulk crystal, in VASP (6 atoms): 429 s on 16 vCPUs (Intel Xeon).", "PBEsol bands of a film, in VASP, 2 runs (18 to 19 atoms): 1,993 to 3,799 s each on 16 vCPUs (AMD EPYC, Intel Xeon).", "PBEsol single point of a bulk crystal, in VASP (6 atoms): 196 s on 16 vCPUs (AMD EPYC).", "RPBE bands of a film, in VASP, 2 runs (18 to 19 atoms): 1,658 to 1,892 s each on 16 vCPUs (AMD EPYC, Intel Xeon).", "RPBE single point of a bulk crystal, in VASP (6 atoms): 186 s on 16 vCPUs (AMD EPYC).", "PBEsol relaxation of a film, in VASP, which ended unfinished, 3 runs (19 atoms): 2,110 to 5,888 s each on 16 vCPUs (AMD EPYC, Intel Xeon).", "r²SCAN relaxation of a molecule, in VASP, 2 runs (2 atoms): 21 to 35 s each on 16 vCPUs (AMD EPYC).", "r²SCAN single point of a molecule, in VASP (2 atoms): 20 s on 16 vCPUs (AMD EPYC).", "PBEsol single point of a film, in VASP (18 atoms): 750 s on 16 vCPUs (AMD EPYC).", "PBEsol relaxation of a molecule, in VASP, 2 runs (2 atoms): 8 to 25 s each on 16 vCPUs (AMD EPYC, Intel Xeon).", "PBEsol single point of a molecule, in VASP (2 atoms): 11 s on 16 vCPUs (AMD EPYC).", "RPBE single point of a film, in VASP (18 atoms): 839 s on 16 vCPUs (AMD EPYC).", "RPBE relaxation of a molecule, in VASP, 2 runs (2 atoms): 7 to 18 s each on 16 vCPUs (AMD EPYC, Intel Xeon).", "RPBE single point of a molecule, in VASP (2 atoms): 19 s on 16 vCPUs (AMD EPYC)."]}